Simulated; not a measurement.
{"formula": "Nb5Ir", "space_group": "Cmmm", "property": "relaxed structure and formation energy", "method": {"name": "r²SCAN", "program": "dft", "known_error": "On alloys and other crystals with few anions or none in our tests, it missed measured formation enthalpies by 0.05 eV per atom and volumes by 1.5% on average. Its competing phases and elements may have used any of our builds. Put on one zero, their energies agreed within 0.13 meV per atom in nine of ten, but about one magnetic run in fifty ended in another state."}, "notes": ["A learned potential took the relaxation's first steps, and DFT finished it. No distortion of lower symmetry was looked for, except any that an order of spins or orbitals brings, so the crystal may be unstable against one.", "The values with spin–orbit coupling rest on a further run, with no atom moved. All the others leave it out.", "The hull is built from a list of measured and predicted phases of these elements, in the same method. Most of those were relaxed by a learned potential and then loosely by DFT, which in a few left the potential's cell as it was.", "In our tests the cohesive energies of 22 transition metals missed by 0.4 eV per atom on average, and a compound carries its elements' errors in proportion.", "The states at the Fermi level are averaged over about 0.1 eV.", "A label such as Nb1 counts that element's sites, in the structure's order.", "The formation energy is relative to bcc Nb and fcc Ir.", "Our list of phases has no other structure of this formula, so none was compared."], "structure": {"cell": {"a": 4.569, "b": 9.817, "c": 4.599}, "sites": [["Nb", "2a", 0, 0, 0], ["Nb", "4i", 0, 0.3351, 0], ["Nb", "4j", 0, 0.1638, 0.5], ["Ir", "2c", 0.5, 0, 0.5]], "relaxed_in": "r²SCAN", "before_relaxation": {"source": "a calculated one from the Alexandria database", "space_group": "Cmmm", "cell": {"a": 4.598, "b": 9.866, "c": 4.61}, "sites": [["Nb", "2a", 0, 0, 0], ["Nb", "4i", 0, 0.3352, 0], ["Nb", "4j", 0, 0.1643, 0.5], ["Ir", "2c", 0.5, 0, 0.5]]}}, "values": {"formation_energy_eV_per_atom": -0.3, "energy_above_hull_meV_per_atom": 27, "cohesive_energy_eV_per_atom": 6.85, "band_gap_eV": 0.0, "states_at_fermi_level_per_eV_per_atom": 0.53, "unenhanced_sommerfeld_coefficient_mJ_per_K2_per_mol_of_atoms": 1.26, "density_g_per_cm3": 10.57, "volume_Å3_per_atom": 17.19, "magnetic_order": "none", "formation_energy_with_spin_orbit_eV_per_atom": -0.305, "band_gap_with_spin_orbit_eV": 0.0, "states_at_fermi_level_with_spin_orbit_per_eV_per_atom": 0.52, "dimensions_of_bonding": 3, "is_polar": false, "nearest_neighbours_Å": {"Nb–Ir": 2.79, "Nb–Nb": 2.8}, "neighbours": {"Nb1": "10 Nb (4 at 2.80, 4 at 2.81 and 2 at 3.29 Å) and 4 Ir at 3.24 Å", "Nb2": "12 Nb (6 at 2.80 to 2.85 and 6 at 3.24 to 3.29 Å) and 2 Ir at 2.81 Å", "Nb3": "3 Ir (2 at 2.79 and 1 at 3.30 Å) and 11 Nb (6 at 2.81 to 2.85 and 5 at 3.22 to 3.24 Å)", "Ir": "14 Nb (8 at 2.79 to 2.81 and 6 at 3.24 to 3.30 Å)"}, "lowest_mixture_of_other_formulas": [{"formula": "Nb3Ir", "space_group": "Pm-3n", "share_of_atoms": 0.556, "formation_energy_eV_per_atom": -0.487, "structure_is_from": "the Materials Project"}, {"formula": "Nb15Ir", "space_group": "Pm-3m", "share_of_atoms": 0.444, "formation_energy_eV_per_atom": -0.126, "structure_is_from": "our own calculations"}], "energy_above_that_mixture_meV_per_atom": 27}, "notes_on_the_results": {"notes": ["The relaxed crystal is itself among the listed phases, one from Alexandria.", "No lower state came from starting with parallel spins."]}, "run_times": {"relaxation_and_ground_state": ["The learned potential PET-MAD, first guess at the structure, which DFT may not use (6 atoms): 12 s on 4 vCPUs (AMD EPYC).", "r²SCAN single point, 5 runs (6 atoms): from 4 s (320 k-points, light settings) to 17 s (900 k-points) on 4 vCPUs, summing to 55 s.", "r²SCAN relaxation, 2 runs (6 atoms, 5 steps): 15 s (420 k-points) and 76 s (900 k-points) on 4 vCPUs (AMD EPYC).", "r²SCAN single point with band energies (6 atoms, 480 k-points, bands at 342 k-points): 11 s on 4 vCPUs (Intel Xeon 6975P-C).", "r²SCAN single point with density of states (6 atoms, 300 k-points, 2,400-point k-mesh for the density of states): 3 s on one H100 GPU.", "r²SCAN+SOC single point with density of states (6 atoms, 300 k-points, 2,400-point k-mesh for the density of states): 19 s on 16 vCPUs (Intel Xeon).", "Together these used 16 vCPU-minutes and 3 s of an H100."]}}